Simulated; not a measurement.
{"material": "amorphous SiO₂/largely crystalline HfO₂ with an oxide layer of 75% Gd and 25% Lu", "family": "dipole layers between amorphous silica and largely crystalline hafnia", "design": {"dopant": "Gd", "codopant": "Lu", "share": 25}, "added_cations_1e14_per_cm2": {"Gd": 5.44, "Lu": 1.81}, "method": "Learned potentials made this structure. NEP89 quenched the two films, and PET-MAD relaxed them, and then, with every mass set to 25 u, melted the middle of the stack at 5000 K, held it at 3200 K for 4.5 ps, cooled it to 1400 K in 9 ps and then to 100 K, and relaxed it. r²SCAN in VASP at 420 eV (PAW, Γ point, dipole correction) then relaxed it for up to 12 steps, towards 0.12 eV/Å. Atoms tagged 0 stayed where the potentials put them, and those tagged 2 moved as one body. A threshold shift is the vacuum step of a blank, which is the same stack with a layer of HfO₂, less this stack's. The learned potential is poor for open 4f shells, so it melted Y in place of Gd, and only the DFT relaxation tells the two apart. There Gd is trivalent, with its 4f electrons held in the core, so their levels are left out of the gap. Our DFT code has no PAW file of Eu, Gd or Yb with 4f in the core, so VASP calculated these cells. The undoped ones are our DFT code's.", "check_against_measurements": "This method missed its check: for six elements, differences between mean shifts were 0.32 V off, where 0.25 was allowed and predicting no change gives 0.44. That supports a large change's direction, and not its size. The other quantities are unchecked. Measured with Gd alone, in other stacks: about −0.35 V from a cap of unknown dose, though +0.11 V without the gate's silicon overlayer (Caraveo-Frescas et al., Applied Physics Letters, 2012). No measured shift was compared for Lu.", "limits": "There is no silicon channel, gate metal or fixed charge, and the layer was put at the interface by hand. The potentials have no explicit long-range electrostatics. PET-MAD's energies favour large dipoles more than r²SCAN's do, so it probably exaggerates differences between layers. The slab's free faces can set its gap. The melt's height is fixed by an assumed volume for each oxide, which the added thickness mostly repeats.", "note": "This is one small glass. Its step scatters from glass to glass by 0.6 to 1.2 V, depending on the layer, so only the mean of many is a prediction. A state's shares are of its weight inside VASP's PAW spheres, and another division would give other shares.", "zero_of_the_shifts": "The blank only adds HfO₂ to HfO₂, which should shift nothing, yet its vacuum step lies 0.26 ± 0.05 V from that of the stack with no layer, for an unknown cause. So the zero of these shifts is unsure by about that much, and those from the blank were mostly more negative than the measured ones.", "threshold_shift_of_all_cells_V": {"mean": -0.464, "standard_error": 0.085, "cells": 128, "mean_from_the_stack_with_no_layer": -0.2}, "r2SCAN": {"vacuum_step_hafnia_less_silica_eV": 0.057, "slab_gap_eV": 2.943, "highest_filled_state_shares": {"O": 0.94, "Si": 0.0, "Hf": 0.05, "Lu": 0.0, "Gd": 0.01}, "lowest_empty_state_shares": {"O": 0.57, "Si": 0.39, "Hf": 0.0, "Lu": 0.0, "Gd": 0.04}, "threshold_shift_V": -1.033, "largest_force_left_eV_per_angstrom": 0.322, "dopants": {"Gd": {"effective_coordination_number": 5.24, "oxygen_bond_angstrom": 2.274, "share_of_its_oxygens_on_Si": 0.69, "share_of_its_oxygens_on_Hf": 0.38}, "Lu": {"effective_coordination_number": 6.02, "oxygen_bond_angstrom": 2.239, "share_of_its_oxygens_on_Si": 0.38, "share_of_its_oxygens_on_Hf": 0.46}}, "Si_O_Si_bridges": 39, "oxygens_on_one_Si": 17, "O_O_bonds": 0}, "structure_from_the_learned_potentials": {"cell_angstrom": [10.5, 10.5, 29.0], "elements": "O O O O O O Si O Si Si Si O O O O O Si Si Si O O O O O O Si Si Si O O O Si O O O O Si O O O O Si O O O O Si Si O O Si Si O O Si O O O O O Si Si Si Si O O O Si O O O Si O O Hf O O Hf O Hf O O O Hf O Hf O O O O Hf O Hf Hf Hf Hf O O O O O O Hf O O O Hf O Hf O O O O Hf O O Hf Hf O O O Hf O O Hf O Hf O O O Hf Hf O O O Hf Hf O O O O Hf O O O O Lu O Lu O Gd Gd O Gd O O O O O Gd Gd O Gd O", "tags": "10111001101101000101001001100010000101111001000010001111001111100101010121112212222122111221211121121122211112112222121221122112211122122111222111111111111111111111", "positions_angstrom": [[8.038, 2.804, 9.676], [5.072, 6.774, 6.474], [5.398, 6.145, 10.025], [5.446, 5.416, 16.039], [5.468, 9.746, 13.694], [7.881, 7.636, 6.136], [1.552, 8.604, 6.479], [7.711, 5.706, 14.436], [3.895, 6.204, 9.605], [4.148, 9.952, 6.312], [7.058, 2.443, 12.968], [5.503, 7.144, 14.096], [2.979, 3.093, 6.381], [5.834, 1.633, 12.118], [3.766, 5.393, 8.204], [9.77, 1.144, 8.568], [4.413, 2.364, 6.612], [6.559, 2.04, 15.868], [8.202, 1.289, 8.972], [7.635, 5.46, 9.978], [1.189, 4.68, 7.963], [5.832, 3.13, 6.304], [0.238, 10.238, 12.639], [2.469, 7.542, 7.344], [9.342, 5.638, 5.415], [4.537, 8.447, 13.573], [4.66, 2.347, 11.196], [9.357, 4.074, 5.862], [6.7, 7.83, 8.328], [0.802, 9.751, 7.343], [2.993, 6.057, 10.975], [0.252, 5.694, 8.824], [4.373, 0.968, 5.764], [9.897, 6.681, 7.823], [2.63, 5.498, 5.88], [7.042, 7.931, 10.983], [3.447, 0.871, 8.766], [8.058, 9.04, 13.636], [0.687, 9.887, 9.954], [7.415, 3.776, 12.068], [0.152, 1.25, 15.972], [7.42, 2.819, 6.584], [1.883, 1.278, 8.582], [3.665, 3.137, 12.208], [0.444, 3.66, 5.774], [4.423, 2.023, 8.201], [1.805, 4.212, 6.506], [0.62, 0.262, 8.582], [7.757, 0.935, 15.718], [3.784, 10.035, 7.904], [9.432, 7.019, 6.283], [6.34, 7.835, 6.751], [3.122, 3.095, 14.954], [0.245, 5.632, 10.345], [6.776, 6.935, 9.763], [3.528, 7.833, 9.538], [8.34, 2.939, 5.176], [7.462, 1.465, 7.518], [3.137, 8.247, 14.282], [3.902, 1.117, 10.365], [2.888, 3.782, 13.532], [3.122, 7.792, 11.111], [6.463, 6.384, 15.22], [3.541, 6.37, 6.929], [8.438, 3.956, 7.26], [7.62, 0.208, 9.97], [2.795, 9.296, 5.606], [7.139, 3.901, 10.441], [5.598, 9.187, 6.186], [8.155, 1.267, 12.953], [0.24, 7.899, 5.74], [0.358, 9.221, 11.43], [7.898, 3.012, 21.806], [3.983, 2.995, 18.167], [2.574, 6.275, 19.662], [1.242, 3.756, 13.291], [7.897, 10.013, 21.806], [4.059, 1.258, 22.303], [4.367, 8.304, 11.945], [1.394, 6.507, 23.398], [7.941, 1.26, 23.763], [10.426, 6.509, 22.004], [10.425, 3.009, 22.006], [7.866, 2.968, 19.69], [2.688, 4.758, 23.774], [1.394, 3.007, 23.398], [0.915, 6.752, 18.637], [4.777, 8.214, 16.526], [1.345, 1.379, 19.768], [7.941, 4.759, 23.761], [6.648, 3.006, 23.393], [3.05, 5.424, 13.692], [9.311, 4.758, 22.29], [2.52, 3.03, 19.623], [5.19, 4.691, 18.034], [10.1, 8.288, 18.23], [0.248, 1.258, 23.819], [9.184, 3.089, 18.228], [6.562, 1.388, 19.577], [5.501, 1.257, 23.824], [3.899, 4.745, 20.129], [3.778, 10.163, 18.244], [1.394, 10.006, 23.399], [0.247, 4.759, 23.82], [2.647, 6.511, 21.817], [5.946, 6.564, 18.446], [10.382, 4.786, 18.488], [9.057, 4.825, 20.17], [7.684, 10.054, 19.653], [10.424, 10.007, 22.007], [8.882, 6.391, 18.037], [3.86, 1.319, 20.17], [5.172, 10.007, 22.011], [6.648, 6.506, 23.392], [2.688, 1.261, 23.775], [5.501, 8.256, 23.824], [5.038, 8.388, 18.477], [9.311, 1.258, 22.291], [3.451, 5.946, 17.845], [2.646, 3.012, 21.815], [7.898, 6.511, 21.805], [7.585, 6.502, 19.668], [3.52, 8.186, 20.0], [2.689, 8.26, 23.772], [4.06, 8.257, 22.301], [9.068, 8.208, 20.087], [9.307, 6.486, 15.697], [5.501, 4.757, 23.823], [7.94, 8.259, 23.76], [6.45, 2.981, 17.227], [2.49, 10.22, 19.745], [5.052, 1.246, 18.22], [0.247, 8.256, 23.82], [5.172, 3.007, 22.011], [10.096, 8.206, 16.215], [6.648, 10.006, 23.393], [9.312, 8.257, 22.29], [10.478, 5.002, 16.365], [6.598, 4.526, 19.521], [6.537, 8.35, 19.99], [5.172, 6.506, 22.009], [4.059, 4.757, 22.302], [2.646, 10.014, 21.816], [1.314, 4.666, 19.982], [6.546, 2.867, 14.444], [8.938, 10.0, 18.108], [7.021, 10.08, 11.942], [5.534, 3.449, 10.313], [10.352, 1.199, 18.183], [1.26, 3.208, 17.917], [8.334, 7.132, 12.638], [6.469, 9.544, 15.713], [10.139, 6.525, 13.841], [3.51, 6.629, 15.656], [6.307, 9.919, 18.028], [7.357, 7.46, 16.065], [9.721, 8.108, 11.352], [1.706, 8.205, 11.672], [5.273, 1.055, 16.163], [1.132, 5.823, 12.505], [1.098, 3.122, 15.7], [1.017, 9.616, 18.584], [9.537, 0.12, 14.398], [9.043, 1.21, 20.177]]}, "structure_after_r2SCAN": {"cell_angstrom": [10.5, 10.5, 29.0], "elements": "O O O O O O Si O Si Si Si O O O O O Si Si Si O O O O O O Si Si Si O O O Si O O O O Si O O O O Si O O O O Si Si O O Si Si O O Si O O O O O Si Si Si Si O O O Si O O O Si O O Hf O O Hf O Hf O O O Hf O Hf O O O O Hf O Hf Hf Hf Hf O O O O O O Hf O O O Hf O Hf O O O O Hf O O Hf Hf O O O Hf O O Hf O Hf O O O Hf Hf O O O Hf Hf O O O O Hf O O O O Lu O Lu O Gd Gd O Gd O O O O O Gd Gd O Gd O", "tags": "10111001101101000101001001100010000101111001000010001111001111100101010121112212222122111221211121121122211112112222121221122112211122122111222111111111111111111111", "positions_angstrom": [[8.139, 2.812, 9.63], [5.072, 6.774, 6.474], [5.49, 6.063, 9.983], [5.539, 5.277, 15.874], [5.559, 9.692, 13.582], [7.881, 7.636, 6.136], [1.552, 8.604, 6.479], [7.823, 5.555, 14.348], [3.988, 6.19, 9.58], [4.148, 9.952, 6.312], [7.22, 2.363, 12.896], [5.68, 7.076, 13.932], [2.979, 3.093, 6.381], [5.953, 1.593, 12.068], [3.766, 5.393, 8.204], [9.77, 1.144, 8.568], [4.413, 2.364, 6.612], [6.798, 1.978, 15.783], [8.202, 1.289, 8.972], [7.73, 5.462, 9.974], [1.189, 4.68, 7.963], [5.832, 3.13, 6.304], [0.354, 10.197, 12.58], [2.469, 7.542, 7.344], [9.342, 5.638, 5.415], [4.654, 8.37, 13.478], [4.788, 2.278, 11.123], [9.357, 4.074, 5.862], [6.7, 7.83, 8.328], [0.802, 9.751, 7.343], [3.052, 6.062, 10.908], [0.252, 5.694, 8.824], [4.373, 0.968, 5.764], [9.897, 6.681, 7.823], [2.63, 5.498, 5.88], [7.091, 7.943, 10.924], [3.447, 0.871, 8.766], [8.124, 8.924, 13.569], [0.725, 9.87, 9.916], [7.552, 3.723, 12.016], [0.388, 1.026, 15.908], [7.42, 2.819, 6.584], [1.883, 1.278, 8.582], [3.764, 3.091, 12.058], [0.444, 3.66, 5.774], [4.423, 2.023, 8.201], [1.805, 4.212, 6.506], [0.62, 0.262, 8.582], [7.989, 0.873, 15.628], [3.784, 10.035, 7.904], [9.432, 7.019, 6.283], [6.34, 7.835, 6.751], [3.268, 2.941, 14.793], [0.229, 5.569, 10.341], [6.83, 6.922, 9.738], [3.67, 7.821, 9.474], [8.34, 2.939, 5.176], [7.462, 1.465, 7.518], [3.25, 8.168, 14.174], [3.988, 1.047, 10.335], [3.022, 3.676, 13.403], [3.207, 7.798, 11.036], [6.563, 6.264, 15.098], [3.541, 6.37, 6.929], [8.438, 3.956, 7.26], [7.606, 0.205, 9.948], [2.795, 9.296, 5.606], [7.237, 3.887, 10.408], [5.598, 9.187, 6.186], [8.278, 1.156, 12.874], [0.24, 7.899, 5.74], [0.427, 9.181, 11.373], [8.108, 2.855, 21.548], [4.212, 2.843, 17.978], [2.74, 6.141, 19.46], [1.374, 3.662, 13.154], [8.107, 9.856, 21.548], [4.269, 1.101, 22.045], [4.474, 8.249, 11.858], [1.603, 6.35, 23.14], [8.151, 1.103, 23.505], [10.635, 6.352, 21.746], [10.634, 2.852, 21.748], [8.065, 2.829, 19.424], [2.898, 4.601, 23.516], [1.604, 2.85, 23.141], [1.113, 6.616, 18.401], [4.956, 8.055, 16.334], [1.583, 1.227, 19.518], [8.151, 4.602, 23.503], [6.858, 2.85, 23.135], [3.214, 5.305, 13.557], [9.521, 4.601, 22.032], [2.726, 2.89, 19.391], [5.375, 4.558, 17.91], [10.293, 8.153, 18.025], [0.457, 1.101, 23.561], [9.423, 2.941, 17.997], [6.778, 1.239, 19.368], [5.711, 1.1, 23.566], [4.102, 4.604, 19.892], [3.977, 9.995, 18.018], [1.604, 9.85, 23.141], [0.457, 4.602, 23.562], [2.857, 6.354, 21.559], [6.175, 6.41, 18.238], [10.599, 4.642, 18.277], [9.271, 4.674, 19.92], [7.88, 9.908, 19.429], [10.634, 9.85, 21.749], [9.085, 6.253, 17.814], [4.07, 1.151, 19.934], [5.382, 9.85, 21.753], [6.858, 6.349, 23.134], [2.898, 1.104, 23.517], [5.71, 8.099, 23.566], [5.244, 8.212, 18.284], [9.521, 1.101, 22.033], [3.662, 5.841, 17.705], [2.856, 2.855, 21.558], [8.108, 6.354, 21.548], [7.796, 6.35, 19.451], [3.737, 8.036, 19.781], [2.899, 8.103, 23.514], [4.27, 8.1, 22.043], [9.281, 8.051, 19.851], [9.401, 6.348, 15.581], [5.711, 4.6, 23.566], [8.15, 8.102, 23.502], [6.723, 2.926, 17.135], [2.694, 10.059, 19.505], [5.234, 1.073, 18.069], [0.456, 8.099, 23.563], [5.382, 2.85, 21.753], [10.196, 8.107, 15.996], [6.858, 9.849, 23.135], [9.522, 8.1, 22.032], [10.674, 4.908, 16.17], [6.806, 4.403, 19.371], [6.753, 8.19, 19.769], [5.382, 6.35, 21.751], [4.269, 4.6, 22.044], [2.856, 9.857, 21.558], [1.523, 4.526, 19.762], [6.745, 2.816, 14.371], [9.128, 9.846, 17.887], [7.121, 10.022, 11.925], [5.657, 3.389, 10.245], [10.542, 1.032, 18.041], [1.486, 3.106, 17.716], [8.379, 7.006, 12.538], [6.663, 9.446, 15.551], [10.209, 6.448, 13.725], [3.566, 6.472, 15.532], [6.477, 9.77, 17.857], [7.481, 7.319, 15.947], [9.785, 8.078, 11.278], [1.795, 8.217, 11.571], [5.504, 0.996, 16.034], [1.242, 5.744, 12.437], [1.2, 2.957, 15.507], [1.209, 9.455, 18.381], [9.757, -0.146, 14.422], [9.244, 1.065, 19.928]]}, "run_times": ["melt and quench of 2 cells with the learned potential PET-MAD, 64 runs (164 atoms): 1,991 to 5,593 s each on 4 vCPUs (AMD EPYC, Intel Xeon).", "r²SCAN relaxation in VASP, 128 runs (164 atoms): 2,190 to 6,919 s each on 16 vCPUs (AMD EPYC, Intel Xeon).", "a step, with no result as it stopped with an error, 8 runs: 3,705 to 4,633 s each on 16 vCPUs (AMD EPYC, Intel Xeon)."]}